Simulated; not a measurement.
{"title": "Zr dissolved in TiB₂", "series": ["Guests in TiB₂, on the Ti site", "Zr in conducting borides, oxides and phosphides, on a metal's site"], "method": "Plane-wave PAW DFT in our DFT code, in a neutral periodic cell of the ideal crystal, of fixed size, at 0 K, with no zero-point energy or spin–orbit coupling. The learned potential PET-OMat-S 1.0 proposed starting structures, and gives none of the values. r²SCAN relaxed them with quicker settings: a 2×2×2 k-mesh, a smearing of 0.2 eV, coarser grids, larger cores for a host's late metals, and plane waves that fade out around 390 eV. r²SCAN's energies are single points at those structures, on a 6×6×5 mesh (interpolated from a coarser one) with that cutoff at 390 eV and a search for lower electronic and magnetic states, and are extrapolated from a smearing of 0.1 eV to none. PBEsol, RPBE and optB86b-vdW gave single points on the coarse mesh, with spin only where r²SCAN has moments and with those structures stretched to each one's own lattice, and take r²SCAN's correction for the mesh.", "definitions": "A solution energy is that of putting one guest atom in the crystal, and is positive where that costs energy. The guest comes from hexagonal close-packed Zr. A removed host atom goes to a reservoir at either of two limits. Each is where the host meets that pure element (hexagonal close-packed Ti; α-rhombohedral B) or, if that comes first, where the other element's vacancies cost nothing. Each method has its own limits, which are named as in r²SCAN. These are outer bounds, which ignore antisites, the host's other compounds and any that the guest would form. A relaxation volume is by how much the defect would swell the crystal at a fixed shape (which the bulk modulus also assumes), from the cell's pressure. The strain energy is roughly what that swelling would take off the solution energy, and hasn't been taken off. A route's highest saddle includes the making of any vacancy, and so is its activation energy in equilibrium, along its easiest direction. Routes and sites that aren't listed aren't compared, and may be lower.", "known_errors": "These solution energies haven't been checked against measurements. In compounds, activation energies were on average 51% off the measured ones, and 9 of 10 were too high. That misses our mark for the values. In tests, a final mesh 1.6 times as dense moved 9 solution energies by 0.03 eV on average (0.9% of their size, and 0.06 eV at most). Cells of twice the size moved 15 solution energies by 0.05 eV on average (1.4% of their size, and 0.19 eV at most). VASP in our DFT code's place moved 9 solution energies by 0.01 eV on average (0.3% of their size, and 0.03 eV at most).", "doubts": ["Some of these results are doubtful; see the notes after them."], "host": {"name": "TiB₂", "structure": "AlB₂ type", "space_group": "P6/mmm (191)", "r²SCAN lattice constants, Å": [3.025, 3.025, 3.222], "r²SCAN bulk modulus, GPa": 263, "supercell": "192 sites, at least 12.1 Å from their images", "formation energy, eV per atom": {"r²SCAN": -1.12, "PBEsol": -1.13, "RPBE": -1.04, "optB86b-vdW": -1.1}, "r²SCAN mean Bader charges, e": {"Ti": 1.54, "B": -0.77}, "r²SCAN chemical potentials, in eV from the pure elements'": {"Ti-rich": {"Ti": 0.0, "B": -1.68}, "B-rich": {"Ti": -3.36, "B": 0.0}}}, "sites": {"on the Ti site": {"solution energy, eV": {"against pure Ti": {"r²SCAN": 0.75, "PBEsol": 0.71, "RPBE": 0.62, "optB86b-vdW": 0.68}, "Ti-rich": {"r²SCAN": 0.75, "PBEsol": 0.71, "RPBE": 0.62, "optB86b-vdW": 0.68}, "B-rich": {"r²SCAN": -2.61, "PBEsol": -2.68, "RPBE": -2.48, "optB86b-vdW": -2.61}}, "agreement": "r²SCAN, PBEsol, RPBE and optB86b-vdW put its value against pure Ti from 0.62 to 0.75 eV, a spread of 17% of r²SCAN's value.", "in r²SCAN": {"guest's nearest atoms' distances, Å": {"B": [2.42, 2.42, 2.42, 2.42, 2.42, 2.42, 2.42, 2.42, 2.42, 2.42, 2.42, 2.42], "Ti": [3.03, 3.03, 3.03, 3.03, 3.03, 3.03]}, "guest's Bader charge, e": 1.65, "guest's Bader volume, Å³": 10.7, "guest's moment, μB": 0.0, "relaxation volume, Å³": 5.7, "those distances in the perfect crystal, Å": {"B": [2.38, 2.38, 2.38, 2.38, 2.38, 2.38, 2.38, 2.38, 2.38, 2.38, 2.38, 2.38], "Ti": [3.02, 3.02, 3.02, 3.02, 3.02, 3.02]}, "guest's distance from the site, Å": 0.0, "largest move of a host atom, Å": 0.05, "strain energy of the fixed cell, eV": 0.02, "atoms around the guest (x y z from it, Å)": "B 1.53 -0.88 1.65; B -1.53 0.88 1.65; B 0.00 1.77 1.65; B 0.00 -1.77 1.65; B -1.53 -0.88 1.65; B 1.53 -0.88 -1.65; B 1.53 0.88 1.65; B 1.53 0.88 -1.65; B -1.53 0.88 -1.65; B 0.00 -1.77 -1.65; B 0.00 1.77 -1.65; B -1.53 -0.88 -1.65; Ti -1.52 -2.63 0.00; Ti 3.03 0.00 0.00; Ti -3.03 0.00 0.00; Ti 1.52 2.63 0.00; Ti 1.52 -2.63 0.00; Ti -1.52 2.63 0.00; Ti 0.00 0.00 3.24; Ti 0.00 0.00 -3.24"}}}, "compared": {"Ti-rich": {"each route's highest saddle over the guest on its lowest site, eV": {"by Ti vacancies": {"r²SCAN": 11.53, "PBEsol": 12.05, "RPBE": 11.04, "optB86b-vdW": 11.5}}}, "B-rich": {"each route's highest saddle over the guest on its lowest site, eV": {"by Ti vacancies": {"r²SCAN": 8.17, "PBEsol": 8.66, "RPBE": 7.93, "optB86b-vdW": 8.21}}}}, "notes_on_the_results": {"doubts": ["The route by Ti vacancies has doubts, which its own record lists."]}, "run_times": ["r²SCAN relaxation of the perfect supercell, in our DFT code (192 atoms): 76 s on 16 vCPUs (AMD EPYC).", "r²SCAN single points at the full cutoff, on the fine mesh with a search for lower electronic states, and on the coarse mesh, in our DFT code (192 atoms): 831 s on 16 vCPUs (Intel Xeon).", "single points in PBEsol, RPBE, optB86b-vdW, in our DFT code (192 atoms): 170 s on 8 vCPUs (AMD EPYC).", "relaxations of a reference crystal or molecule in each functional, in our DFT code, 8 runs (2 to 36 atoms): 6 to 49 s each on 8 vCPUs (AMD EPYC).", "a search for single sites' forms with the learned potential PET-OMat-S 1.0, which only proposes structures (192 atoms): 137 s on 4 vCPUs (AMD EPYC).", "r²SCAN relaxations of one site, in our DFT code (192 atoms): 100 s on 8 vCPUs (Intel Xeon 6975P-C).", "r²SCAN single points at the full cutoff, on the fine mesh with a search for lower electronic states, and on the coarse mesh, in our DFT code (192 atoms): 29 s on one H100.", "single points in PBEsol, RPBE, optB86b-vdW, in our DFT code (192 atoms): 12 s on one H100."]}